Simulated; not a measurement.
{"formula": "CeCdPN", "space_group": "R-3m", "property": "band gap", "method": {"name": "HSE06, without phonons or spin–orbit coupling, but for the values that name the coupling", "program": "dft", "known_error": "In our three tests on gaps that end in an empty f level, HSE06 without spin–orbit coupling lay 0 to 1.1 eV above the measured optical gap."}, "notes": ["Coordinates of k are in the reciprocal axes of the conventional cell."], "structure": {"cell": {"a": 4.096, "c": 31.585}, "sites": [["Ce", "6c", 0, 0, 0.1237], ["Cd", "6c", 0, 0, 0.302], ["P", "6c", 0, 0, 0.3932], ["N", "6c", 0, 0, 0.1929]], "relaxed_in": "r²SCAN", "starting_structure": "a calculated one from the Alexandria database"}, "values": {"band_gap_eV": 1.17, "gap_type": "indirect", "valence_top_at": "zone-boundary point k = (0, 0, 1.5)", "conduction_bottom_at": "Γ", "least_direct_gap_eV": 1.27, "least_direct_gap_at": "Γ", "band_gap_with_spin_orbit_eV": 1.15}, "ground_state": {"method": "r²SCAN", "program": "dft", "energy_above_hull_meV_per_atom": 84, "band_gap_eV": 0.63, "magnetic_order": "none"}, "notes_on_the_results": {"notes": ["At their nearest, the two edges' k-points lie 0.30 Å⁻¹ apart.", "The gap with spin–orbit coupling is HSE06's, less the 0.02 eV that the coupling takes from the gap in r²SCAN on this structure."]}, "run_times": {"this_property": ["HSE06 single point with band energies (8 atoms, 98 k-points, bands at 2 k-points): 59 s on 16 vCPUs (Intel Xeon).", "r²SCAN+SOC single point with band energies (8 atoms, 98 k-points, with a search for the band edges over many further k-points): 13 s on 16 vCPUs (Intel Xeon).", "Together these used 19 vCPU-minutes.", "Of these, the runs added for a study of the band edges with spin–orbit coupling (methods run: r²SCAN+SOC) used 3.5 vCPU-minutes.", "A calculation may also rest on runs that weren't added for it."]}}